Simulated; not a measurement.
{"material": "amorphous Zr₄₆Hf₂₄Ti₁₆Lu₁₄ oxide", "nominal_atomic_percent": {"Hf": 8.19, "Lu": 4.78, "O": 65.87, "Ti": 5.46, "Zr": 15.7}, "how_its_cells_were_made": "The learned potential PET-MAD-S 1.6 cooled 6 melts of about 100 atoms (starting temperature 3800 to 4500 K) at 84 to 98 K/ps, with its pressure corrected to DFT's, to 45% of their starting temperature, and then to 300 K in a few ps. VASP, in r²SCAN+rVV10 without spin, then relaxed each glass's atoms and volume at 0 K. Springs kept the hot anions from pairing. So fast a quench leaves more disorder than a real glass has, and the composition may really crystallise or unmix.", "cell": "Number 3 of 6. One cell's values scatter about the glass's.", "atoms_in_the_cell": {"Hf": 9, "Lu": 4, "O": 66, "Ti": 5, "Zr": 16}, "structure": {"method": "A learned potential's quench, last relaxed in r²SCAN+rVV10 by our DFT code.", "cubic_cell_side_angstrom": 10.896, "positions_angstrom": {"Hf": [[2.33, 6.34, 4.79], [10.11, 4.83, 3.12], [5.09, 5.15, 3.78], [4.88, 7.79, 6.63], [8.21, 6.35, 5.34], [6.44, 2.66, 5.19], [9.85, 0.96, 10.5], [9.88, 4.54, 10.7], [2.2, 4.36, 2.06]], "Lu": [[4.46, 3.53, 10.5], [1.34, 3.36, 8.73], [9.56, 2.87, 5.71], [7.28, 6.16, 9.18]], "O": [[5.08, 2.45, 8.16], [4.4, 1.45, 0.64], [10.13, 10.41, 3.32], [10.22, 0.9, 6.04], [7.62, 3.14, 6.78], [3.01, 4.38, 3.98], [2.1, 2.43, 2.61], [1.88, 9.22, 9.27], [10.62, 2.89, 3.67], [3.1, 0.13, 6.47], [8.71, 6.09, 7.32], [0.3, 5.19, 9.29], [6.18, 0.96, 6.13], [9.19, 1.34, 1.62], [8.65, 4.22, 1.6], [1.07, 6.29, 6.54], [10.55, 2.76, 10.23], [9.09, 6.47, 10.77], [5.4, 9.26, 8.11], [2.65, 8.25, 5.42], [4.99, 9.62, 5.56], [2.41, 2.83, 10.61], [6.14, 6.17, 2.49], [8.34, 4.23, 9.44], [10.66, 7.5, 8.61], [8.24, 9.89, 6.77], [9.46, 7.91, 5.25], [1.8, 2.53, 6.35], [3.38, 7.62, 7.98], [3.55, 7.67, 0.24], [6.47, 7.63, 5.07], [9.95, 10.01, 9.52], [1.6, 0.54, 4.39], [2.75, 10.65, 1.69], [0.59, 0.59, 0.76], [8.75, 6.36, 3.22], [5.77, 3.3, 3.13], [7.76, 10.22, 4.18], [8.08, 8.29, 9.24], [3.72, 6.77, 3.24], [5.88, 4.49, 9.17], [3.21, 4.44, 8.56], [6.9, 8.66, 2.38], [0.55, 9.6, 6.51], [7.92, 10.74, 0.03], [4.17, 0.94, 3.86], [1.14, 1.12, 8.87], [6.62, 4.91, 5.07], [9.2, 8.67, 1.08], [4.51, 3.24, 5.66], [4.1, 5.93, 5.79], [1.0, 5.75, 3.42], [8.74, 1.33, 8.79], [0.36, 4.63, 1.32], [5.92, 6.41, 7.54], [10.59, 3.81, 7.33], [4.59, 9.38, 3.1], [5.15, 9.84, 0.47], [3.92, 4.72, 1.25], [6.37, 0.57, 9.06], [6.54, 0.62, 2.03], [9.64, 4.93, 5.1], [6.35, 7.03, 0.15], [6.66, 2.46, 0.06], [8.05, 2.35, 4.03], [3.72, 0.1, 9.33]], "Ti": [[9.68, 8.24, 10.03], [4.39, 0.25, 2.1], [6.27, 9.21, 4.19], [10.48, 5.6, 7.57], [6.16, 0.48, 0.05]], "Zr": [[0.33, 1.17, 2.75], [7.42, 2.64, 2.09], [2.41, 0.86, 10.69], [7.98, 10.23, 8.6], [8.39, 10.24, 2.13], [4.87, 7.67, 1.64], [1.1, 0.67, 6.92], [3.83, 8.91, 9.61], [1.4, 8.15, 7.63], [4.9, 0.4, 7.49], [4.73, 4.54, 7.41], [2.87, 2.41, 4.65], [7.88, 6.99, 1.51], [9.61, 9.84, 5.35], [7.17, 2.71, 8.75], [3.16, 10.05, 4.62]]}}, "density": {"method": "The volume that VASP's r²SCAN+rVV10 gave after the learned potential's quench.", "known_error": "It was 4% from the measured density (root mean square) in 45 oxide glasses and dense films.", "g_per_cm3": 6.5}, "thermal_conductivity": {"method": "Calculated by the harmonic theory of Allen and Feldman, in r²SCAN+rVV10 without spin, by our plane-wave PAW DFT code. That relaxed the cell's atoms again at its volume, to 0.003 eV/Å, and found its force constants by perturbation theory, at 500 eV and Γ. They were interpolated to 4×4×4 wavevectors, with the long-ranged forces of the Born charges. A mode's diffusivity sums its couplings to the others by the heat flux, and we gave that sum's delta function a Gaussian's standard deviation of 1.1 meV, which is four spacings of the lower half of the modes. The modes have Bose–Einstein statistics, and the structure is frozen at every temperature. Anharmonicity, the long free paths of sound waves, any electrons' heat and a film's interfaces are left out.", "known_error": "It usually reads low, and it failed its check on films. For about 55 bulk oxide glasses at room temperature, it gave a median 0.8 of the measured value, and 0.65 to 1.1 for eight in ten. About a quarter of those were measured as diffusivities, which we multiplied by our own heat capacities. For 19 oxide and nitride films the median was 0.8 too, but that range was 0.5 to 1.6, and it predicted the changes between one laboratory's films no better than assuming none. In–Zn and In–Ga–Zn oxides read 0.45 to 0.75, and no oxide of Hf or Zr could be checked. Other temperatures are nearly unchecked, and the cold values can be much lower still, as Si₃N₄'s was at 100 K.", "at_300_k_w_per_m_k": 0.838, "along_x_y_and_z_at_300_k_w_per_m_k": [0.831, 0.843, 0.839], "by_temperature_w_per_m_k": {"100 K": 0.396, "150 K": 0.561, "200 K": 0.685, "250 K": 0.774, "300 K": 0.838, "400 K": 0.917, "500 K": 0.961, "600 K": 0.987}}, "dielectric_response": {"method": "Perturbation theory in r²SCAN+rVV10 by our DFT code, on a shifted 2×2×2 mesh, with the ions' part from the harmonic modes at Γ. One soft mode can dominate that part in a cell.", "known_error": "These weren't themselves checked against measurements. In 356 oxide cells both constants were a median 2% above those of a method in VASP, whose static constant erred by about 25% against measured oxides. That one was 1.6 to 1.8 times too high for five of nine films with much La or Zr, and only 0.4 to 0.6 of the four highest measured constants, those of Nb₂O₅, SrTa₂O₆, LaLuO₃ and a bismuth borate.", "electronic_dielectric_constant": 4.41, "static_dielectric_constant": 19.4, "mean_born_charges_e": {"Hf": 5.11, "Lu": 3.87, "O": -2.49, "Ti": 4.53, "Zr": 5.01}}, "run_times": ["r²SCAN+rVV10 relaxation, perturbation theory with a field and Allen–Feldman sums in our DFT code (100 atoms): 662 s on 16 vCPUs (AMD EPYC)."]}